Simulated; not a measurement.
{"formula": "HfS2", "space_group": "P-3m1", "property": "shifts of the vibrations at Γ with pressure", "method": {"name": "harmonic modes at Γ, from force constants by displacements in r²SCAN+rVV10, in cells with 2% less and more volume, with the shape and atoms relaxed", "program": "The DFT code, with our own scripts for the modes and their slopes", "known_error": "In our tests on 14 insulators without moments, half of 62 measured slopes, all under 10 cm⁻¹ per GPa, were met within 0.4, and nine in ten within 1.1."}, "notes": ["A Grüneisen parameter is −d ln ν/d ln V, and a slope is that times the frequency over the bulk modulus, both at zero pressure and 0 K.", "In our tests, two codes' Grüneisen parameters differed by up to 0.15 for lines above 170 cm⁻¹, and mostly by up to 0.4 for those from 90 to 150, and none under 90 was compared. For a line near 90 cm⁻¹ that pressure softens fast, they were −5.9 and −4.4.", "Polar modes are taken at their transverse frequencies.", "The values leave out spin–orbit coupling.", "The remaining notes are on the crystal's structure and ground state.", "The gap in r²SCAN+rVV10 is typically 20 to 30% too narrow, by our tests."], "caution": "The crystal's structure or ground state is in some doubt; see the notes after the results.", "structure": {"cell": {"a": 3.63, "c": 5.879}, "sites": [["Hf", "1a", 0, 0, 0], ["S", "2d", "1/3", "2/3", 0.2446]], "relaxed_in": "r²SCAN+rVV10", "starting_structure": "a calculated one from the Materials Project"}, "values": {"highest_mode_slope_cm-1_per_GPa": 6.5, "highest_mode_gruneisen_parameter": 0.57, "least_gruneisen_parameter_of_modes_from_50_cm-1": 0.21, "modes": [{"frequency_cm-1": 158, "symmetry": "Eu", "allowed_in": "infrared", "gruneisen_parameter": 0.7, "slope_cm-1_per_GPa": 3.6, "kinetic_energy_and_motion": "S 74%, Hf 26%"}, {"frequency_cm-1": 264, "symmetry": "Eg", "allowed_in": "Raman", "gruneisen_parameter": 0.34, "slope_cm-1_per_GPa": 3.0, "kinetic_energy_and_motion": "S 100%"}, {"frequency_cm-1": 310, "symmetry": "A2u", "allowed_in": "infrared", "gruneisen_parameter": 0.21, "slope_cm-1_per_GPa": 2.2, "kinetic_energy_and_motion": "S 74%, Hf 26%"}, {"frequency_cm-1": 335, "symmetry": "A1g", "allowed_in": "Raman", "gruneisen_parameter": 0.57, "slope_cm-1_per_GPa": 6.5, "kinetic_energy_and_motion": "S 100%"}], "bulk_modulus_GPa": 30, "percent_change_of_axes_for_1_percent_of_volume": {"a": 0.12, "c": 0.75}}, "measured": ["Measured: bulk modulus 31.9 GPa."], "ground_state": {"method": "r²SCAN+rVV10", "program": "dft", "energy_above_hull_meV_per_atom": 0, "magnetic_order": "none"}, "notes_on_the_results": {"notes": ["A separate calculation of its harmonic spectrum, by frozen waves, found no imaginary mode at its own wavevectors.", "The remaining notes are on the crystal's structure and ground state.", "Only estimates put some other structures of this formula higher, so one may still be lower. They rest on stored DFT results in the DFT code's r²SCAN, shifted by a fit to the scale of the DFT code's r²SCAN+rVV10. Only the shift depends on structures that a learned potential relaxed."]}, "run_times": {"this_property": ["r²SCAN+rVV10 relaxation in a fixed cell, 5 runs (3 atoms, 700 k-points): from 8 s (3 steps) to 24 s (4 steps) on 4 vCPUs (AMD EPYC), summing to 78 s.", "r²SCAN+rVV10 finite-difference Γ-point phonons with their ground state, 3 runs (3 atoms, 288 k-points): 53 to 56 s each on 4 vCPUs (AMD EPYC), summing to 2.8 min.", "Together these used 16 vCPU-minutes."]}}